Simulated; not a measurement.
{"formula": "SrSnS2", "space_group": "P2_1/c", "property": "surface energy and band edges", "of": {"face": "(1 0 0)", "termination": "S, with Sn at 0.12 Å and S at 2.69 Å beneath it as cut"}, "method": {"name": "r²SCAN+rVV10 on a slab, with HSE06 for the band edges that are marked so", "program": "dft", "known_error": "In our tests on ten faces, ionisation energies were on average 0.4 eV off in HSE06 and 0.8 in r²SCAN, and up to 1.1 and 1.7 too low (MgO), and seven faces' affinities 0.3 and 0.4 eV off on average, and up to 0.9 and 1.2; the surface energy is untested."}, "notes": ["The band edges are the crystal's own, and leave out the face's states in the gap.", "The cut isn't flat, but goes round some atoms.", "The cut breaks 5.7 Sr–S (3.07 Å) bonds per nm², for the two new faces together.", "The slab is bare and stoichiometric. A learned potential (PET-OMat) chose its cut and starting positions, from which r²SCAN+rVV10 relaxed it, with its middle held. A reconstruction may have been missed.", "The values leave out spin–orbit coupling.", "The remaining notes are on the crystal's structure and ground state.", "The gap in r²SCAN+rVV10 is typically 20 to 30% too narrow, by our tests."], "caution": "Some of these results are doubtful; see the notes after them.", "structure": {"cell": {"a": 5.94, "b": 11.751, "c": 5.986, "beta": 95.4}, "sites": [["Sr", "4e", 0.0451, 0.1226, 0.2617], ["Sn", "4e", 0.4688, 0.6265, 0.7041], ["S", "4e", 0.097, 0.1236, 0.7663], ["S", "4e", 0.4479, 0.6543, 0.1357]], "relaxed_in": "r²SCAN+rVV10", "starting_structure": "a calculated one from the Open Quantum Materials Database", "slab": {"atoms": 48, "thickness_A": 17.7, "surface_cell": {"a": 5.99, "b": 11.75, "gamma": 90.0}}}, "values": {"surface_energy_J_per_m2": 0.51, "ionisation_energy_eV": 5.62, "electron_affinity_eV": 4.09, "ionisation_energy_hse06_eV": 5.74, "electron_affinity_hse06_eV": 3.9, "gap_at_face_eV": 1.27, "filled_surface_states_above_valence_top_eV": 0.27, "tensile_surface_stress_averaged_over_directions_N_per_m": 0.3, "outer_atoms_move_out_from_slab_middle_A": {"S": -0.08}}, "ground_state": {"method": "r²SCAN+rVV10", "program": "dft", "energy_above_hull_meV_per_atom": 0, "magnetic_order": "none"}, "notes_on_the_results": {"notes": ["The final run, on a finer mesh than the relaxation's, leaves forces of up to 0.10 eV/Å, so the moves are rough."]}, "run_times": {"this_property": ["The learned potential PET-OMat, first guess at the structure, which DFT may not use (16 atoms): 9 s on 4 vCPUs (AMD EPYC).", "The learned potential PET-OMat, screening and relaxations of candidate slabs, 3 runs (at most 128 atoms): from 67 s (1 face) to 5.0 min (13 faces) on 16 vCPUs (AMD EPYC), summing to 7.3 min.", "r²SCAN+rVV10 relaxation in a fixed cell, 6 runs (cell with vacuum): from 12 s (16 atoms, 9 k-points, 6 steps) to 45 s (48 atoms, 6 k-points, 7 steps) on 16 vCPUs (AMD EPYC), summing to 2.9 min.", "r²SCAN+rVV10 single point, 8 runs (cell with vacuum): from 9 s (16 atoms, 16 k-points) to 28 s (48 atoms, 8 k-points) on 16 vCPUs (AMD EPYC), summing to 2.6 min.", "r²SCAN+rVV10 single point, 4 runs (16 atoms): from 15 s (9 k-points, cell with vacuum) to 21 s (40 k-points) on 4 vCPUs (AMD EPYC), summing to 74 s.", "r²SCAN+rVV10 single point with band energies, 3 runs (cell with vacuum): from 49 s (32 atoms, 16 k-points, bands at 38 k-points) to 71 s (48 atoms, 8 k-points, bands at 18 k-points) on 16 vCPUs (AMD EPYC), summing to 3.0 min.", "r²SCAN+rVV10 single point with band energies, 2 runs (16 atoms, bands at 1 k-point): 12 s (18 k-points) and 16 s (24 k-points) on 4 vCPUs (AMD EPYC).", "HSE06 single point with band energies (16 atoms, 24 k-points, bands at 3 k-points): 21 s on 16 vCPUs (AMD EPYC).", "HSE06 single point, 3 runs (cell with vacuum): from 19 s (16 atoms, 9 k-points) to 2.0 min (32 atoms, 6 k-points) on 16 vCPUs (AMD EPYC), summing to 3.8 min.", "Together these used 5.5 vCPU-hours.", "These runs were for 3 cuts of its faces together."]}}